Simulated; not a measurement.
{"formula": "Ca4Ag2ZnIn", "space_group": "R-3m", "property": "optical response and colour of a metal", "method": {"name": "r²SCAN", "program": "dft", "known_error": "In our tests on 21 metals, its reflectance near 633 nm missed the measured one by 4 percentage points in the median, but by 19 to 28 in copper, TiN and AuAl₂, and in an earlier test by 38 in VN."}, "notes": ["The spectrum is that of independent particles, without local fields or spin–orbit coupling. The free electrons' damping isn't calculated, but taken as 0.1 eV. The transitions between bands are smeared by 0.1 eV, and their lifetimes, which would smooth peaks and dips, are left out.", "A reflectance is a flat surface's at normal incidence, and the colour is that of its mirror reflection in daylight. They and ε are means over polarisations. The film is free-standing and has that mean ε, and the sunlight is AM1.5G. The sphere is far smaller than the wavelength, and a value for a range is a mean over photon energy. The dip is the lowest clear local minimum from 390 to 750 nm, and its place is only rough.", "r²SCAN puts the filled d bands of Ag too high, so any transitions from them begin too low, in a true metal by some tenths of an eV.", "The lowest plasmon is taken as the first energy at which ε₁ rises through zero with an ε₂ under 2, or under 5 if that zero is sharp. The strongest peak of energy loss can lie far higher."], "values": {"unscreened_plasma_energy_of_free_electrons_eV": 4.59, "least_unscreened_plasma_energy_over_polarisations_eV": 4.43, "polarisation_of_plasmon_and_onset": "none, as they are those of the mean ε", "lowest_plasmon_eV": 7.1, "interband_onset_eV": null, "reflectance_percent": {"450 nm": 46, "550 nm": 30, "633 nm": 63, "650 nm": 68}, "permittivity_at_633_nm": {"ε1": -4.6, "ε2": 3.4}, "dip_in_reflectance": {"wavelength_nm": 550, "reflectance_percent": 29}, "interband_ε2": {"0.5 eV": 117, "0.75 eV": 24, "1 eV": 8.1, "1.25 eV": 4.6, "1.5 eV": 3.5, "2 eV": 3.2, "3 eV": 7.9, "5 eV": 3.9}, "plasmonic_quality_−ε1/ε2_at_633_nm": 1.3, "colour_CIELAB": {"L*": 69, "a*": 22, "b*": -7, "C*": 23}, "sunlight_absorbed_by_an_opaque_piece_percent": 30, "daylight_through_a_10_nm_film_percent": 58, "width_of_hyperbolic_range_eV": 0.0, "absorption_of_a_small_sphere_in_water_um2_per_um3": {"400 to 700 nm": 36, "700 to 1350 nm": 4.8}, "mean_interband_ε2_from_800_to_2500_nm": 20}, "structure": {"cell": {"a": 5.258, "c": 25.793}, "sites": [["Ca", "6c", 0, 0, 0.1225], ["Ca", "6c", 0, 0, 0.373], ["Ag", "6c", 0, 0, 0.2482], ["Zn", "3a", 0, 0, 0], ["In", "3b", 0, 0, 0.5]], "relaxed_in": "r²SCAN", "starting_structure": "a calculated one from the Alexandria database"}, "ground_state": {"method": "r²SCAN", "program": "dft", "energy_above_hull_meV_per_atom": 43, "magnetic_order": "none"}, "notes_on_the_results": {"notes": ["The free electrons' plasma energy is 4.59 eV (4.4 across c and 4.9 along c). The mean ε₁ first rises through zero at 2.20 eV, but with an ε₂ of 4.5 that is too damped to count as a plasmon. With such a loss a zero counts only if its width is under a fifth of its energy, and this one's width is 0.54 eV. The lowest zero that is sharp, or has little loss, is the plasmon at 7.10 eV. By axis, the lowest plasmons are: 7.11 eV (a zero at 2.22 eV is too damped) across c and 7.09 eV (a zero at 2.17 eV is too damped) along c.", "Up to 8 eV, the mean ε₂ of the transitions between bands has local peaks of 9.0 at 2.6 eV, 5.1 at 4.7 eV and 3.3 at 7.4 eV. It is already over 1 at 0.3 eV, the lowest energy that is looked at, so no onset is given. A clear window, in which it stays under 1 just above the plasmon, is looked for only where the plasmon lies under 5 eV.", "At 633 nm, depending on the polarisation, it reflects 64% across c and 61% along c, a contrast of 4 points by the unrounded values.", "Between 0.5 and 5 eV, a small sphere of it in water absorbs with its most prominent peak at 3.76 eV, where its cross-section for each volume is 99 μm² per μm³ and ε is −2.4 + 3.6i for the polarisation that absorbs most. The sphere's plasmon needs ε₁ near −3.5 and a small ε₂."]}, "run_times": {"this_property": ["r²SCAN single point with independent-particle optics (8 atoms, 256 k-points, 131 bands, k·p interpolation between the k-points): 84 s on 4 vCPUs (AMD EPYC)."]}}